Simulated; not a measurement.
{"formula": "Li2AgYBr6", "space_group": "C2", "property": "spin–orbit splittings at the band edges", "method": {"name": "r²SCAN with spin–orbit coupling", "program": "dft", "known_error": "In our tests on 11 semiconductors with no atom heavier than tellurium, r²SCAN's split-off energies were typically 5% under the measured ones (in Carrier and Wei, arXiv:cond-mat/0403409), while its gaps are usually too narrow, and its spin splittings have had only one test against measurement (Sakano et al., arXiv:1205.3005)."}, "notes": ["The bands, and so the gap, were made self-consistent with spin–orbit coupling, with no atom moved.", "Coordinates of k are in the reciprocal axes of the conventional cell.", "The remaining notes are on the crystal's structure and ground state.", "r²SCAN+rVV10 puts Cu's and Ag's filled d levels too high, so such a compound's gap is typically 1 to 2 eV too narrow, and can close."], "caution": "Some of these results are doubtful; see the notes after them.", "structure": {"cell": {"a": 6.862, "b": 11.894, "c": 6.881, "beta": 109.09}, "sites": [["Li", "2a", 0, 0, 0], ["Li", "2a", 0, 0.3394, 0], ["Ag", "2b", 0, 0.5093, 0.5], ["Y", "2a", 0, 0.6688, 0], ["Br", "4c", 0.2468, 0.4992, 0.2407], ["Br", "4c", 0.237, 0.1681, 0.2364], ["Br", "4c", 0.2474, 0.8376, 0.2369]], "relaxed_in": "r²SCAN+rVV10", "starting_structure": "a calculated one, made by putting other elements into a structure from the Materials Project or the Crystallography Open Database and relaxing it with the learned potential PET-OMat"}, "values": {"r²SCAN_gap_without_the_coupling_eV": 3.98, "r²SCAN_gap_with_the_coupling_eV": 3.95, "valence_top_at": "zone-boundary point k = (0, 1, 0)", "conduction_bottom_at": "zone-boundary point k = (0.5, 0.5, −0.5)", "valence_spin_splitting_meV": 0, "valence_spin_splitting_coefficient_α_eV_Å": "under 0.05", "conduction_spin_splitting_meV": 0, "conduction_spin_splitting_coefficient_α_eV_Å": "under 0.05"}, "ground_state": {"method": "r²SCAN+rVV10", "program": "dft", "energy_above_hull_meV_per_atom": 12, "magnetic_order": "none"}, "notes_on_the_results": {"notes": ["Without the coupling, the conduction edge at the zone-boundary point k = (0.5, 0.5, −0.5) has three levels within 280 meV. With it, the second pair of levels there lies 193 meV higher than the first, and the third 293 meV higher. The closest fit to one threefold level has a split-off energy of 69 meV. That doesn't count as a value, since unrelated levels can fit an energy so far under their spread by chance.", "Without the coupling, the valence edge isn't a threefold level that lies clear of the other bands, so it gets no split-off energy.", "Spins at the valence edge: the band's two branches lie within 1 meV of each other. Near the zone-boundary point k = (0, 1, 0) they have no splitting that is linear in k, or one with a coefficient under 0.05 eV Å. The fit gives about 0.035, which is too small to be resolved here.", "Spins at the conduction edge: the band's two branches lie within 1 meV of each other. Near the zone-boundary point k = (0.5, 0.5, −0.5) they have no splitting that is linear in k, or one with a coefficient under 0.05 eV Å. The fit gives about 0.028, which is too small to be resolved here."]}, "run_times": {"this_property": ["r²SCAN single point, 2 runs (10 atoms): 14 s (36 k-points) and 30 s (160 k-points) on 4 vCPUs (Intel Xeon).", "r²SCAN single point with band energies, 2 runs (10 atoms, 36 k-points): 24 s (bands at 69 k-points) and 26 s (bands at 44 k-points) on 4 vCPUs (Intel Xeon).", "r²SCAN+SOC single point with band energies (10 atoms, 36 k-points, with a search for the band edges over many further k-points): 17 s on 16 vCPUs (AMD EPYC).", "Together these used 11 vCPU-minutes."]}}